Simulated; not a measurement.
{"formula": "Sr2Pt4Sn3Si", "space_group": "P-4m2", "property": "optical response and colour of a metal", "method": {"name": "r²SCAN", "program": "dft", "known_error": "In our tests on 21 metals, its reflectance near 633 nm missed the measured one by 4 percentage points in the median, but by 19 to 28 in copper, TiN and AuAl₂, and in an earlier test by 38 in VN."}, "notes": ["The spectrum is that of independent particles, without local fields or spin–orbit coupling. The free electrons' damping isn't calculated, but taken as 0.1 eV. The transitions between bands are smeared by 0.1 eV, and their lifetimes, which would smooth peaks and dips, are left out.", "A reflectance is a flat surface's at normal incidence, and the colour is that of its mirror reflection in daylight. They and ε are means over polarisations. The film is free-standing and has that mean ε, and the sunlight is AM1.5G. The sphere is far smaller than the wavelength, and a value for a range is a mean over photon energy.", "The lowest plasmon is taken as the first energy at which ε₁ rises through zero with an ε₂ under 2, or under 5 if that zero is sharp. The strongest peak of energy loss can lie far higher. Over 8 eV ε₁ often grazes zero, so the plasmon can be many eV wide, and another zero could have counted. Its energy hasn't been tested against measurement."], "values": {"unscreened_plasma_energy_of_free_electrons_eV": 4.75, "least_unscreened_plasma_energy_over_polarisations_eV": 2.86, "polarisation_of_plasmon_and_onset": "across c", "lowest_plasmon_eV": 12.22, "interband_onset_eV": null, "reflectance_percent": {"450 nm": 47, "550 nm": 63, "633 nm": 66, "650 nm": 66}, "permittivity_at_633_nm": {"ε1": -10, "ε2": 13}, "interband_ε2": {"0.5 eV": 49, "0.75 eV": 55, "1 eV": 42, "1.25 eV": 25, "1.5 eV": 19, "2 eV": 12, "3 eV": 6.0, "5 eV": 6.4}, "plasmonic_quality_−ε1/ε2_at_633_nm": 0.76, "colour_CIELAB": {"L*": 83, "a*": -2, "b*": 14, "C*": 14}, "sunlight_absorbed_by_an_opaque_piece_percent": 35, "daylight_through_a_10_nm_film_percent": 38, "width_of_hyperbolic_range_eV": 0.0, "absorption_of_a_small_sphere_in_water_um2_per_um3": {"400 to 700 nm": 31, "700 to 1350 nm": 5.1}, "mean_interband_ε2_from_800_to_2500_nm": 38}, "structure": {"cell": {"a": 4.585, "c": 10.513}, "sites": [["Sr", "2g", 0, 0.5, 0.2534], ["Pt", "1a", 0, 0, 0], ["Pt", "1b", 0.5, 0.5, 0], ["Pt", "2g", 0, 0.5, 0.6149], ["Sn", "1c", 0.5, 0.5, 0.5], ["Sn", "2g", 0, 0.5, 0.8702], ["Si", "1d", 0, 0, 0.5]], "relaxed_in": "r²SCAN", "starting_structure": "a calculated one from the Alexandria database"}, "ground_state": {"method": "r²SCAN", "program": "dft", "energy_above_hull_meV_per_atom": 71, "magnetic_order": "none"}, "notes_on_the_results": {"notes": ["The free electrons' plasma energy is 4.75 eV (5.5 across c and 2.9 along c). The plasmon is given for light polarised across c, where the crystal conducts best. That polarisation's ε₁ first rises through zero at 3.89 eV, but with an ε₂ of 5.1 that is too damped to count as a plasmon. The lowest zero that is sharp, or has little loss, is the plasmon at 12.22 eV.", "Up to 8 eV, the mean ε₂ of the transitions between bands has a local peak of 7.2 at 5.8 eV. For light polarised across c, the ε₂ of the transitions between bands is already over 1 at 0.3 eV, the lowest energy that is looked at, so no onset is given. A clear window, in which it stays under 1 just above the plasmon, is looked for only where the plasmon lies under 5 eV.", "At 633 nm, depending on the polarisation, it reflects 63% across c and 71% along c, a contrast of 8 points.", "The absorption of a small sphere of it in water has no strong, clear peak between 0.5 and 5 eV. The sphere's plasmon needs ε₁ near −3.5 and a small ε₂.", "From 3.06 eV to 3.89 eV, ε₁ is negative for one polarisation and positive for another, and that is the widest of several such stretches. But to count as hyperbolic it has to be larger in size than ε₂ in both, and no such range is 0.05 eV wide. Within that stretch it comes nearest at 3.21 eV, where ε is −1.8 + 5.9i across c and 1.2 + 3.9i along c."]}, "run_times": {"this_property": ["r²SCAN single point with independent-particle optics (10 atoms, 256 k-points, 128-point k-mesh for the optics, 166 bands, k·p interpolation between the k-points): 2.2 min on 4 vCPUs (AMD EPYC)."]}}